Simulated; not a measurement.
{"formula": "CaAlSiN3", "space_group": "Cc", "property": "relaxed structure and ground state", "method": {"name": "r²SCAN+D4", "program": "dft", "in_general": "The crystal is relaxed with density functional theory in a plane-wave PAW code, using r²SCAN+D4, with spin. That is r²SCAN, a meta-GGA functional, with the D4 correction for dispersion forces. DFT starts from a learned potential's guess (PET-MAD or PET-OMat) where that lies near the starting structure, and from the starting structure too where the guess goes far. A few collinear magnetic orders are tried wherever a moment survives, and the relaxation keeps the starting symmetry unless such an order lowers it. All this is at 0 K, for perfectly ordered crystals, without zero-point energy, spin–orbit coupling or a Hubbard U. D4 adds an attraction between pairs of atoms, whose strength goes by their elements, their numbers of neighbours and their estimated charges, and a term for triples. For many elements the pairs' strength can change abruptly with the number of neighbours, which put steps of up to 40 meV per atom in the energies of their measured crystals as we scaled the cells. Such steps turned up with Be, Na, Mg, K, Ca, Cr, Mn, Fe, Co, Ni, Rb, Sr, Tc, Ru, Pd, In, Sn, Cs, Ba, Eu, Re, Os, Tl and Pb, though seldom with some of them. Smaller ones, of up to about 7 meV per atom, also turned up with some of the other elements, most often Mo and W.", "caveats": ["Al and Si are usually mixed on one site. Here they are ordered, in Cc."]}, "notes": ["The dispersion term of r²SCAN+D4 can change abruptly with an atom's number of neighbours. As we scaled measured crystals' cells, this put steps of up to 25 meV per atom in the energies of some with Ca. We didn't check this crystal or its elements' references for such a step. One could make its cell and energy wrong."], "values": {"volume_Å3_per_atom": 11.6, "density_g_per_cm3": 3.27, "formation_energy_eV_per_atom": -1.577, "band_gap_eV": 3.83, "least_direct_gap_eV": 3.85, "magnetic_order": "none"}, "structure": {"cell": {"a": 9.826, "b": 5.634, "c": 5.028, "beta": 90.13}, "sites": [["Ca", "4a", 0, 0.187, 0], ["Al", "4a", 0.1764, 0.3405, 0.4678], ["Si", "4a", 0.3279, 0.1572, 0.9727], ["N", "4a", -0.0051, 0.2525, 0.5077], ["N", "4a", 0.2161, 0.3604, 0.1047], ["N", "4a", 0.2923, 0.1158, 0.6306]], "relaxed_in": "r²SCAN+D4", "starting_structure": "a guess, made by putting its elements into the structure of NaSi2N3 from the Materials Project", "before_relaxation": {"space_group": "Cc", "cell": {"a": 9.791, "b": 5.683, "c": 5.047, "beta": 90}, "sites": [["Ca", "4a", 0, 0.1641, 0], ["Al", "4a", 0.1707, 0.3461, 0.4715], ["Si", "4a", 0.3293, 0.1539, 0.9715], ["N", "4a", 0, 0.2733, 0.5141], ["N", "4a", 0.2191, 0.3747, 0.124], ["N", "4a", 0.2809, 0.1253, 0.624]]}}, "notes_on_the_results": {"notes": ["Relaxed CaAlSiN₃: space group Cc, 12 atoms in the primitive cell, 11.60 Å³ per atom, 3.27 g/cm³", "Neighbours: Ca has 6 N (5 at 2.39 to 2.58 and 1 at 3.16 Å), 1 Al at 3.04 Å and 4 Si at 3.05 to 3.26 Å [4 more N at 3.38 to 3.45 Å]. Al has 4 N (2 at 1.86, 1 at 1.87 and 1 at 1.89 Å) [AlN₄ tetrahedron, angles 105 to 114°]. Si has 4 N (1 at 1.72, 1 at 1.73 and 2 at 1.77 Å) [SiN₄ tetrahedron, angles 106 to 114°]. N1 has 1 Si at 1.73 Å, 1 Al at 1.86 Å (Si–N–Al 145°) and 4 Ca (3 at 2.48 to 2.58 and 1 at 3.16 Å). N2 has 1 Si at 1.72 Å, 2 Al at 1.86 and 1.87 Å and 1 Ca at 2.39 Å. N3 has 2 Si at 1.77 Å, 1 Al at 1.89 Å and 1 Ca at 2.42 Å. The shortest Si–Si distance is 3.08 Å, Al–Si 3.08 Å, Al–Al 3.09 Å and Ca–Ca 3.28 Å.", "Formation energy: −1.577 eV per atom, from fcc Ca (space group Fm-3m), fcc Al (space group Fm-3m), Si (space group Fd-3m) and N₂ molecules.", "Magnetism: no moments survive from a start with parallel spins.", "Band gap (r²SCAN+D4): 3.83 eV, indirect, from a point near k = (0, 0, 0.17) to Γ. At their nearest, the two edges' k-points lie 0.21 Å⁻¹ apart. The least direct gap is 3.85 eV, at Γ. Here k is in the reciprocal axes of the conventional cell."]}, "run_times": {"this_calculation": ["The learned potential PET-MAD, first guess at the structure, which DFT may not use (12 atoms): 11 s on 4 vCPUs (AMD EPYC).", "r²SCAN+D4 single point, 2 runs (12 atoms): 10 s (256 k-points) and 11 s (72 k-points, spin-polarised) on 4 vCPUs (AMD EPYC).", "r²SCAN+D4 relaxation (12 atoms, 72 k-points, 6 steps): 10 s on 4 vCPUs (AMD EPYC).", "r²SCAN+D4 single point with band energies (12 atoms, 72 k-points, bands at 122 k-points): 14 s on 16 vCPUs (AMD EPYC).", "r²SCAN+D4 single point with band energies (12 atoms, 72 k-points, bands at 15 k-points): 7 s on 4 vCPUs (AMD EPYC).", "Together these used 7.0 vCPU-minutes."]}}